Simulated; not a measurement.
{"formula": "InAlAs2", "space_group": "I-42d", "property": "point defect", "of": {"defect": "interstitial Al"}, "method": {"name": "r²SCAN+rVV10 supercell at one k-point, searched from several starting structures in PBEsol, corrected for its size, and set against HSE06's band edges", "program": "VASP 6.6.1, with our DFT code for the band edges and the permittivity, and pydefect 0.10.1 for the correction", "known_error": "This sort of defect wasn't checked systematically, but donors' levels deeper than 0.1 eV were 0.4 eV from measured ones on average, and anion vacancies' 0.6 eV; formation energies were 0.5 eV off for Schottky and Frenkel pairs, nearly all in halides, and a like calculation of neutral oxygen vacancies was 0.8 eV off."}, "notes": ["Charges from +3 to −3 were calculated, in a supercell of 48 atoms whose images lie 11.0 Å apart. There, at one mean-value k-point, away from Γ, VASP relaxed 17 defect structures with PBEsol, and then, with r²SCAN+rVV10, the best at each charge that the defect held. A relaxation stops, often at its first step in the second functional, once it is predicted to gain under 4 meV more in the first or 8 meV in the second, and that gain is counted. One that runs out of steps may have up to 50 meV left. The size correction (after Kumagai and Oba) uses a static permittivity of 12.2 to 12.3 by axis.", "The remaining notes are on the crystal's structure and ground state.", "The gap in r²SCAN+rVV10 is typically 20 to 30% too narrow, by our tests."], "caution": "Some of these results are doubtful; see the notes after them.", "structure": {"cell": {"a": 5.871, "c": 11.689}, "sites": [["In", "4a", 0, 0, 0], ["Al", "4b", 0, 0, 0.5], ["As", "8d", 0.2761, 0.25, 0.125]], "relaxed_in": "r²SCAN+rVV10", "starting_structure": "a calculated one from the Alexandria database"}, "values": {"host_band_gap_eV": 1.64, "stable_charges": [3, 2, 1, 0], "transition_levels": [{"charges": "+3/+2", "above_valence_band_eV": 0.69, "below_conduction_band_eV": 0.95}, {"charges": "+2/+1", "above_valence_band_eV": 0.96, "below_conduction_band_eV": 0.68}, {"charges": "+1/0", "above_valence_band_eV": 1.54, "below_conduction_band_eV": 0.1}], "formation_energy_with_fermi_level_at_valence_band_top_eV": {"+3": 0.74, "+2": 1.44, "+1": 2.4, "0": 3.94, "-2": 7.82}, "formation_energy_with_fermi_level_in_mid_gap_eV": 3.07, "growth_for_these_energies": {"favours_the_defect": "most", "chemical_potentials_from_elements_at_0_K_eV": {"Al": -0.49}, "in_equilibrium_with": ["elemental In", "solid AlAs from the Materials Project"]}, "opposite_growth": {"chemical_potentials_from_elements_at_0_K_eV": {"Al": -1.22}, "in_equilibrium_with": ["elemental As", "solid InAs from the Materials Project"], "adds_to_formation_energy_eV": 0.73}, "unpaired_electrons": {"+3": 0, "+2": 1, "+1": 0, "0": 1}, "capture_of_a_carrier": {"charge_before": 3, "captures": "electron", "zero_phonon_line_eV": 0.95, "relaxation_energy_eV": 0.08, "mean_phonon_energy_meV": null, "huang_rhys_factor": null, "classical_barrier_to_nonradiative_capture_eV": null, "emission_peak_if_radiative_eV": 0.87, "emission_width_at_300_K_eV": 0.15}}, "ground_state": {"method": "r²SCAN+rVV10", "program": "our DFT code", "energy_above_hull_meV_per_atom": 0, "magnetic_order": "none"}, "notes_on_the_results": {"notes": ["Aligned by the mean electrostatic potential, HSE06's valence-band top lies 0.19 eV below r²SCAN+rVV10's, and its conduction-band bottom 0.11 eV above r²SCAN+rVV10's, whose gap is 1.34 eV with the supercell's settings. Unless it is said below, a deep level stays put while those edges move, so its depth changes by that edge's shift.", "No negative state was found to be stable in the gap (though the crossing (0/−2) lies only 0.31 eV inside the conduction band).", "At a charge of +3, it has 4 As at 2.50 Å and 1 Al at 3.03 Å. At a charge of +2, with one unpaired electron and 30% of the atoms' spin on one Al, it has 4 As at 2.54 Å, 3 Al at 3.01 to 3.07 Å and 1 In at 3.06 Å. At a charge of +1, it has 2 Al at 2.72 Å, 6 As at 2.81 to 3.00 Å and 2 In at 2.83 Å. At a charge of 0, with one unpaired electron and 32% of the atoms' spin on one Al, it has 3 As at 2.48 to 2.60 Å and 1 In at 2.90 Å, and one In atom has moved 1.8 Å away from it.", "From its element at 0 K, whatever else that would form, it costs 0.49 eV less.", "At a charge of +3 the defect can capture an electron from the conduction-band bottom, which frees 0.95 eV. The atoms then move, by 1.4 amu^½ Å in mass-weighted distance, and give 0.08 eV to phonons, so the emission peaks at 0.87 eV. They relax too little within the cell for the phonons' energy to be told from noise, but by a classical estimate the band is 0.15 eV wide at half its height at 300 K. As it came, that energy is 24 meV, for a Huang–Rhys factor of 3.1, which is only for information. The two states' parabolas cross 2.5 eV up, which is the classical barrier to capture without light. Any error in HSE06's gap passes into these energies. With so little relaxation the barrier can't be told from noise either. In our tests in GaN, this method's emission peaks were 0.15 to 0.9 eV too low.", "At a charge of −2 at least one starting structure didn't settle, or rearranged the whole cell, and is left out.", "With the Fermi level at the valence-band top, the formation energy is 6.59 eV at a charge of −1 and 10.05 eV at −3. By these runs those charges are never stable, and in a larger cell the defect may not keep them.", "The size correction reaches 1.7 eV, so the energy at a charge of +3 is less sure. Each charge's spin was chosen in PBEsol, at a k-point that splits degenerate levels, so a higher one may be the true one. Only its likeliest places were calculated, so a lower one may have been missed. Only the nearest neighbours are listed, so longer bonds may be left out.", "The remaining notes are on the crystal's structure and ground state.", "An estimate puts this formula's other structure higher. It rests on a stored DFT result in our DFT code's r²SCAN, shifted by a fit to the scale of our DFT code's r²SCAN+rVV10. Only the shift depends on a structure that a learned potential relaxed."]}, "run_times": {"this_property": ["Our DFT code, r²SCAN single point, 2 runs (8 atoms): 7 s (75 k-points) and 9 s (200 k-points) on 4 vCPUs (AMD EPYC).", "Our DFT code, r²SCAN single point with band energies, 3 runs (8 atoms): from 5 s (5×5×5 k-mesh, bands at 4 k-points) to 12 s (75 k-points, bands at 49 k-points) on 4 vCPUs (AMD EPYC), summing to 26 s.", "Our DFT code, HSE06 single point with band energies (8 atoms, 75 k-points, bands at 3 k-points): 39 s on 16 vCPUs (AMD EPYC).", "Our DFT code, r²SCAN DFPT Γ-point phonons, permittivity and Born charges with their ground state (8 atoms, 147 k-points, 8×8×8 k-mesh for the density and further k-points of its own for the field's response): 49 s on 16 vCPUs (AMD EPYC).", "pydefect, finite-size charge corrections, 23 runs: 2 to 3 s each on 4 vCPUs, summing to 47 s.", "Its runs, timed or not, include those on the perfect crystal, and any on an element, but not those behind its hull of competing phases."]}}